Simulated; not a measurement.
{"formula": "Zn2GeSiP4", "space_group": "I-4", "property": "piezoelectric response", "method": {"name": "r²SCAN, from the Berry phases and stresses of strained cells, the Born charges and the vibrations at Γ, at 0 K", "program": "dft", "known_error": "In our tests of r²SCAN on three crystals like wurtzite, d₃₃ was 2 to 20% from the measured one, and a soft crystal's coefficients, or those whose electrons' and atoms' parts largely cancel, can be much further off."}, "notes": ["The coefficients are the independent ones of one domain, in Voigt's notation, with x along a and y in the plane of a and b. e is for a held strain, and d for a free crystal.", "The remaining notes are on the crystal's structure and ground state.", "The gap in r²SCAN is typically 20 to 30% too narrow, by our tests."], "caution": "Some of these results are doubtful; see the notes after them.", "values": {"largest_longitudinal_e_C_per_m2": 0.05, "largest_longitudinal_d_pC_per_N": 0.4, "largest_shear_d_pC_per_N": 1.2, "size_of_hydrostatic_d_pC_per_N": 0.0, "largest_longitudinal_g_mV_m_per_N": 3.5, "largest_thickness_coupling_k2_percent": 0.0, "largest_shear_thickness_coupling_k2_percent": 0.0, "largest_clamped_film_e31f_C_per_m2": 0.09, "largest_harvesting_figure_GPa": 0.1, "e_C_per_m2": {"e14": -0.03, "e15": 0.02, "e31": -0.01, "e36": -0.08}, "d_pC_per_N": {"d14": -0.4, "d15": 0.2, "d31": -0.1, "d36": -1.2}, "elastic_constants_GPa": {"C11": 142, "C12": 59.9, "C13": 63.9, "C33": 141, "C44": 74.0, "C66": 72.3, "C16": 0.6}}, "structure": {"cell": {"a": 5.412, "c": 10.595}, "sites": [["Zn", "2a", 0, 0, 0], ["Zn", "2c", 0, 0.5, 0.25], ["Ge", "2b", 0, 0, 0.5], ["Si", "2d", 0, 0.5, 0.75], ["P", "8g", 0.2395, 0.2562, 0.6277]], "relaxed_in": "r²SCAN", "starting_structure": "a calculated one from the Open Quantum Materials Database"}, "ground_state": {"method": "r²SCAN", "program": "dft", "energy_above_hull_meV_per_atom": 0, "magnetic_order": "none"}, "notes_on_the_results": {"notes": ["The longitudinal e is largest in size along (x, y, z) = (0.53, 0.62, 0.58), at −0.05 C/m². Of that, −0.74 comes from the electrons with the atoms held, and +0.69 from the atoms' shifts.", "A plate's most nearly longitudinal thickness vibration has a coupling k² of under 0.1%, however the plate is cut. A shear thickness vibration's k² is under 0.1% in any cut.", "In a film that its substrate holds in the plane, the transverse coefficient e₃₁,f, which is the charge on its faces for a stretch in the plane, is up to 0.09 C/m² in size, with the film's normal along c. The harvesting figure e₃₁,f²/ε is up to 0.1 GPa, with the normal along c, where the film's relative permittivity is 11.9.", "In size, the largest longitudinal d is 0.4 pC/N, along (x, y, z) = (0.55, 0.61, 0.58). The largest voltage coefficient g of a plate with electrodes on its faces, which is d over the free crystal's permittivity, both along its normal, is 3.5 mV m/N, along (x, y, z) = (0.55, 0.61, 0.57). The largest shear coefficient of any cut is 1.2 pC/N in size, with the field along c, and the shear in the plane normal to the field. The crystal isn't polar, so an equal pressure on all sides gives no polarisation.", "No total e here reaches 0.1 C/m², and two programs' values can differ by 0.02 C/m², so e and the figures that follow from it are rough."]}, "run_times": {"this_property": ["r²SCAN DFPT Γ-point phonons, permittivity and Born charges with their ground state (8 atoms, 5×5×5 k-mesh, 6×6×6 k-mesh for the field's response in a reduced basis): 2.5 min on 16 vCPUs (AMD EPYC).", "r²SCAN single point with Berry-phase polarisation, 5 runs (8 atoms, 6×6×6 k-mesh): 36 to 78 s each on 4 vCPUs (Intel Xeon), summing to 5.0 min.", "Together these used 60 vCPU-minutes."]}}